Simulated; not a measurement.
{"formula": "TlHgScF6", "space_group": "P312", "property": "spin–orbit splittings at the band edges", "method": {"name": "r²SCAN with spin–orbit coupling", "program": "dft", "known_error": "In our tests on 11 semiconductors with no atom heavier than tellurium, r²SCAN's split-off energies were typically 5% under the measured ones (in Carrier and Wei, arXiv:cond-mat/0403409), while its gaps are usually too narrow, and its spin splittings have had only one test against measurement (Sakano et al., arXiv:1205.3005)."}, "notes": ["The bands, and so the gap, were made self-consistent with spin–orbit coupling, with no atom moved.", "Coordinates of k are in the reciprocal axes of the conventional cell.", "The remaining notes are on the crystal's structure and ground state.", "The gap of a halide in r²SCAN is typically 25 to 35% too narrow, by our tests."], "structure": {"cell": {"a": 5.926, "c": 5.546}, "sites": [["Tl", "1a", 0, 0, 0], ["Hg", "1d", "1/3", "2/3", 0.5], ["Sc", "1f", "2/3", "1/3", 0.5], ["F", "6l", 0.3968, 0.0354, 0.2977]], "relaxed_in": "r²SCAN", "starting_structure": "a calculated one from the Alexandria database"}, "values": {"r²SCAN_gap_without_the_coupling_eV": 3.31, "r²SCAN_gap_with_the_coupling_eV": 3.27, "valence_top_at": "near k = (0.33, 0.33, 0.17)", "conduction_bottom_at": "A", "valence_spin_splitting_meV": 10, "conduction_spin_splitting_meV": 0, "conduction_spin_splitting_coefficient_α_eV_Å": 0.05}, "ground_state": {"method": "r²SCAN", "program": "dft", "energy_above_hull_meV_per_atom": 62, "magnetic_order": "none"}, "notes_on_the_results": {"notes": ["Without the coupling, neither edge is a threefold level that lies clear of the other bands, so no split-off energy is given.", "Spins at the valence edge: the band's two branches lie 9.8 meV apart. The edge is a valley away from the k-points at which time reversal makes them meet, so it has no linear coefficient.", "Spins at the conduction edge: the band's two branches lie within 1 meV of each other. Near A they part by 2αk, with a linear coefficient α of 0.05 eV Å across [0 0 1] and next to nothing along it. The spins point towards the point or away from it, in a radial pattern, one way where k lies along [0 0 1] and the other way where it lies across that. Their component along any one axis makes up at most 49% of their squared length, with each direction of k weighted by its splitting squared. Rashba's pattern makes up 0% of the spins' squared length, with the same weights."]}, "run_times": {"this_property": ["r²SCAN+SOC single point with band energies (9 atoms, 4×4×4 k-mesh, with a search for the band edges over many further k-points): 24 s on 16 vCPUs (Intel Xeon)."]}}